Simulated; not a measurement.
{"formula": "MoNi14Ge", "space_group": "P4/mmm", "property": "relaxed structure and formation energy", "method": {"name": "r²SCAN", "program": "dft", "known_error": "On magnetic metals in our tests, it missed measured formation enthalpies by 0.08 eV per atom and volumes by 2% on average. Its competing phases and elements may have used any of our builds. Put on one zero, their energies agreed within 0.13 meV per atom in nine of ten, but about one magnetic run in fifty ended in another state."}, "notes": ["A learned potential took the relaxation's first steps, and DFT finished it. No distortion of lower symmetry was looked for, except any that an order of spins or orbitals brings, so the crystal may be unstable against one.", "The hull is built from a list of measured and predicted phases of these elements, in the same method. Most of those were relaxed by a learned potential and then loosely by DFT, which in a few left the potential's cell as it was.", "In our tests the cohesive energies of 22 transition metals missed by 0.4 eV per atom on average, and a compound carries its elements' errors in proportion.", "The states at the Fermi level are averaged over about 0.1 eV.", "A label such as Ni1 counts that element's sites, in the structure's order.", "The formation energy is relative to bcc Mo, ferromagnetic fcc Ni and diamond Ge.", "Our list of phases has no other structure of this formula, so none was compared.", "r²SCAN can give a metal moments that are too large, or that the real one lacks, and can choose the wrong order."], "caution": "Some of these results are doubtful; see the notes after them.", "structure": {"cell": {"a": 4.994, "c": 7.014}, "sites": [["Mo", "1a", 0, 0, 0], ["Ni", "1b", 0, 0, 0.5], ["Ni", "1d", 0.5, 0.5, 0.5], ["Ni", "2e", 0, 0.5, 0.5], ["Ni", "2f", 0, 0.5, 0], ["Ni", "8r", 0.2507, 0.2507, 0.2546], ["Ge", "1c", 0.5, 0.5, 0]], "relaxed_in": "r²SCAN", "before_relaxation": {"source": "a calculated one from the Alexandria database", "space_group": "P4/mmm", "cell": {"a": 5.062, "c": 7.046}, "sites": [["Mo", "1a", 0, 0, 0], ["Ni", "1b", 0, 0, 0.5], ["Ni", "1d", 0.5, 0.5, 0.5], ["Ni", "2e", 0, 0.5, 0.5], ["Ni", "2f", 0, 0.5, 0], ["Ni", "8r", 0.2503, 0.2503, 0.253], ["Ge", "1c", 0.5, 0.5, 0]]}}, "values": {"formation_energy_eV_per_atom": -0.024, "energy_above_hull_meV_per_atom": 51, "cohesive_energy_eV_per_atom": 4.69, "band_gap_eV": 0.0, "states_at_fermi_level_per_eV_per_atom": 1.16, "unenhanced_sommerfeld_coefficient_mJ_per_K2_per_mol_of_atoms": 2.73, "density_g_per_cm3": 9.4, "volume_Å3_per_atom": 10.93, "magnetic_order": "antiferromagnetic", "kind_of_order_is_decided_in_this_method": false, "net_moment_μB_per_formula_unit": 0.0, "dimensions_of_bonding": 3, "is_polar": false, "nearest_neighbours_Å": {"Ni–Ni": 2.46, "Mo–Ni": 2.5, "Ni–Ge": 2.5}, "neighbours": {"Mo": "12 Ni (4 at 2.50 and 8 at 2.51 Å) [cuboctahedron]", "Ni1, Ni2 and Ni3": "12 Ni at 2.46 to 2.50 Å [cuboctahedron]", "Ni4": "2 Mo at 2.50 Å, 2 Ge at 2.50 Å and 8 Ni at 2.51 Å [cuboctahedron]", "Ni5": "10 Ni at 2.46 to 2.51 Å, 1 Ge at 2.51 Å and 1 Mo at 2.51 Å [cuboctahedron]", "Ge": "12 Ni (4 at 2.50 and 8 at 2.51 Å) [cuboctahedron]"}, "shortest_distances_of_other_pairs_Å": {"Mo–Ge": 3.53}, "lowest_mixture_of_other_formulas": [{"formula": "Ni", "share_of_atoms": 0.5}, {"formula": "Ni3Ge", "space_group": "Pm-3m", "share_of_atoms": 0.25, "formation_energy_eV_per_atom": -0.244, "structure_is_from": "the Materials Project"}, {"formula": "MoNi3", "space_group": "Pmmn", "share_of_atoms": 0.25, "formation_energy_eV_per_atom": -0.054, "structure_is_from": "the Materials Project"}], "energy_above_that_mixture_meV_per_atom": 51}, "notes_on_the_results": {"notes": ["The magnetic order is undecided, since the lowest states are too close to rank with confidence."]}, "run_times": {"relaxation_and_ground_state": ["The learned potential PET-OMat, first guess at the structure, which DFT may not use (16 atoms): 9 s on 4 vCPUs (AMD EPYC).", "r²SCAN single point, 6 runs (16 atoms, spin-polarised): from 89 s to 4.0 min (both of those: 256 k-points, light settings) on 4 vCPUs (Intel Xeon), summing to 16 min.", "r²SCAN single point, 6 runs (16 atoms, spin-polarised): from 66 s (1,210 k-points) to 5.3 min (256 k-points, light settings) on 16 vCPUs, summing to 19 min.", "r²SCAN relaxation (16 atoms, 216 k-points, spin-polarised, 6 steps): 3.9 min on 16 vCPUs (Intel Xeon).", "r²SCAN single point (16 atoms, 256 k-points, light settings): 22 s on 4 vCPUs (Intel Xeon).", "r²SCAN single point, 3 runs: from 21 s (16 atoms, 1,210 k-points) to 5.0 min (32 atoms, 588 k-points, spin-polarised) on 16 vCPUs (Intel Xeon), summing to 6.0 min.", "r²SCAN single point, with its SCF unconverged, 3 runs (16 atoms, 256 k-points, spin-polarised, light settings): 7.9 to 18 min each on 4 vCPUs (Intel Xeon), summing to 35 min.", "r²SCAN relaxation, 2 runs: 11 s (16 atoms, 216 k-points, 5 steps) and 3.1 min (32 atoms, 588 k-points, spin-polarised, 4 steps) on 16 vCPUs (Intel Xeon).", "r²SCAN single point with band energies (32 atoms, 588 k-points, bands at 85 k-points, spin-polarised): 4.1 min on 16 vCPUs (Intel Xeon).", "Together these used 13 vCPU-hours."]}}